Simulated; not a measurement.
{"formula": "YHfCu2Sn2", "space_group": "P-3m1", "property": "Mössbauer parameters", "of": {"nucleus": "119Sn"}, "method": {"name": "r²SCAN", "program": "dft", "known_error": "In our tests its isomer shifts missed 27 measured ones by 0.12 mm/s on average, and its splittings were typically a quarter off, and too large for tin(II)."}, "notes": ["The parameters are for atoms at rest. Velocities are for the γ ray of 23.87 keV. The splitting has the sign of eQVzz, for the excited level's tabulated quadrupole moment Q of −132 mb (Stone, IAEA, INDC(NDS)-0833, 2021).", "The isomer shift is against CaSnO₃ or SnO₂, from the density at the nucleus by a straight line that is fitted to the measured shifts of 27 sites. How well it ranks similar crystals hasn't been tested.", "Spin–orbit coupling is left out, which can move the gradients at and beside Hf and Sn. In our tests it moved some heavy elements' by next to nothing, and Bi's in Bi₂Se₃ by over half."], "caution": "The crystal's structure or ground state is in some doubt; see the notes after the results.", "structure": {"cell": {"a": 4.436, "c": 7.096}, "sites": [["Y", "1a", 0, 0, 0], ["Hf", "1b", 0, 0, 0.5], ["Cu", "2d", "1/3", "2/3", 0.3351], ["Sn", "2d", "1/3", "2/3", 0.7432]], "relaxed_in": "r²SCAN", "starting_structure": "a calculated one from the Open Quantum Materials Database"}, "values": {"sites": {"Sn": {"isomer_shift_mm_per_s": 1.61, "quadrupole_splitting_mm_per_s": -0.23, "Vzz_1e21_V_per_m2": 2.72, "asymmetry": 0, "Vzz_axis": "along c (towards a neighbouring Cu)"}}}, "ground_state": {"method": "r²SCAN", "program": "dft", "energy_above_hull_meV_per_atom": 5, "magnetic_order": "none"}, "notes_on_the_results": {"notes": ["By Löwdin's projections, Sn's valence shell holds 1.36 s and 3.39 p electrons, of which the p orbital along the axis of Vzz holds 1.13 electrons, and the two across it 1.13 each on average. These counts move charge from anions to cations, so they compare only between sites with like neighbours, and to about 0.03 electron. In our tests an imbalance of under 0.2 electron followed the gradient poorly. In a few test crystals an s electron was worth about +3.6 mm/s of shift, and a p electron −0.4.", "The remaining notes are on the crystal's structure and ground state.", "The crystal's relaxation moved far from the starting structure.", "The crystal's relaxation began in space group P3m1 with 6 atoms in the primitive cell, and ended within 0.03 Å of the higher symmetry of space group P-3m1."]}, "run_times": {"this_property": ["r²SCAN single point with electric field gradients (6 atoms, 3,600 k-points): 17 s on 16 vCPUs (AMD EPYC).", "r²SCAN single point with electric field gradients (6 atoms, 1,764 k-points): 29 s on 4 vCPUs (AMD EPYC).", "r²SCAN single point (6 atoms, 847 k-points): 21 s on 4 vCPUs (AMD EPYC).", "Together these used 7.9 vCPU-minutes."]}}